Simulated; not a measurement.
{"material": "GaN with Sc on 25% of the cation sites, with the dopants in quasi-random arrangement 4, stress-free", "series": ["GaN with 12 Sc on cation sites, in a cell of 48 formula units, stress-free: the dopants' arrangement changes", "GaN with n Sc on cation sites, in a cell of 48 formula units, with the dopants in quasi-random arrangement 4, stress-free: the number n changes"], "method": "Plane-wave PAW DFT in our DFT code, with static nuclei, in a neutral periodic cell of 48 formula units, Ga36Sc12N48. Structures were searched with the learned potential PET-MAD, which also proposed the steps, and relaxed on r²SCAN+rVV10's forces at the k-point (¼, ¼, ¼). Values in r²SCAN, PBEsol and LDA are each relaxed again in that functional, on its own lattice, and HSE06's are single points on the r²SCAN+rVV10 structures. Energies, gaps and charges are taken on four k-points that include Γ, after a search for lower electronic states, which also tries spin in the main method, and in the others if the gap is narrow. A gap is between the last filled and the first empty level there, a defect's included. The smooth cutoff is centred at 570 eV, or 510 eV in HSE06. The cell's size and c/a are free, and it keeps its hexagonal shape. The cations are in one fixed quasi-random arrangement. Coordinations are Hoppe's effective ones, with their weighted bond lengths. The dopants' and vacancies' sites aren't searched again in the reversed state, so it can differ in energy. Uniform reversal is a climbing elastic band on which the columns of atoms along c are held in step. The atoms are otherwise free. A barrier is its top over the starting state. That top wasn't tested for a second unstable direction, so a lower way may lie beside it. The polarisation is half the charge that a reversal moves along c, by Berry phases. Those phases, and the images' and the reversed state's energies, are at (¼, ¼, ¼). The steepest slope is the field along c at which the band's own path would run downhill throughout. Nothing is relaxed in a field, so it only estimates the intrinsic coercive field. Real films switch by nuclei and moving walls, at lower fields. The free path holds no atoms, and its barrier depends on the cell's size. It was searched with PET-MAD, on which its way between the saddles rests. The other methods have only the saddle that is highest in the main one.", "known_errors": ["The checks against measurements give mean differences, for r²SCAN+rVV10 unless another method is named. Our marks were set beforehand. A value's is in brackets, and changes between compositions or stresses have to be within 50% of their size, with 80% going the right way.", "The polarisation, against the remanent one of AlScN, AlBN, AlYN, AlGdN, GaScN and ZnMgO films: 7% off on 15 values (mark 10%); the changes are 37% off; 6 of 6 go the right way. This met our marks.", "The steepest slope of a uniform reversal's energy against its polarisation, in stress-free cells, against alloy films' coercive fields: 4.0 times as large on 9 values (mark 50%). This missed our marks. In clamped AlScN it's 6 times. Films switch by nuclei and moving walls.", "That slope's relative changes, against those of coercive fields: the changes are 39% off; 12 of 14 go the right way. This met our marks.", "Barriers have no measured values. Other dopants weren't checked, nor the effects of vacancies.", "VASP's r²SCAN+rVV10 differs by 1% on 6 barriers (of 228 meV per formula unit on average).", "In undoped crystals, on 24 barriers (of 409 meV per formula unit on average), the differences from the RPA are 3% for r²SCAN+rVV10, 4% for r²SCAN, 8% for PBEsol, 4% for LDA and 2% for HSE06.", "The free path is searched twice, the second time harder, and the lower sound one is kept. ", "Our DFT code warns that the Berry phases' mesh is coarse, but 2×2×4 k-points changed 7 polarisations by 0.2% at most.", "Another quasi-random arrangement of the dopants changed 12 uniform barriers by 4% on average, and 19 meV per formula unit at most."], "starting_state": {"r²SCAN+rVV10": {"a_A": 3.266, "c_A": 5.199, "c_over_a": 1.592, "mean_u": 0.3829, "least_and_most_buckling_of_a_column_A": [0.48, 0.66], "volume_per_cation_site_A3": 24.01, "by_element": {"Ga": {"coordination": 4.0, "bond_A": 1.956, "bader_charge_e": 1.65}, "Sc": {"coordination": 4.0, "bond_A": 2.072, "bader_charge_e": 1.89}, "N": {"coordination": 3.9, "bond_A": 1.978, "bader_charge_e": -1.71}}}, "gap_eV": {"r²SCAN+rVV10": 2.85, "HSE06": 3.68}}, "uniform_reversal": {"by the layered hexagonal structure": {"motion": "Each buckled layer flattens, and buckles the other way.", "barrier_meV_per_formula_unit": {"r²SCAN+rVV10": 267.9, "r²SCAN": 278.6, "PBEsol": 248.6, "LDA": 252.4, "HSE06": 275.7}, "polarisation_uC_per_cm2": {"r²SCAN+rVV10": 121.5, "r²SCAN": 121.2, "PBEsol": 121.6, "LDA": 123.8}, "steepest_slope_as_a_field_there_and_back_MV_per_cm": {"r²SCAN+rVV10": [25.5, 25.9], "r²SCAN": [26.2, 26.6], "PBEsol": [23.9, 24.2], "LDA": [24.3, 24.7]}, "reversed_state's_energy_meV_per_formula_unit": {"r²SCAN+rVV10": -3.4, "r²SCAN": -3.2, "PBEsol": -2.7, "LDA": -3.0}, "r²SCAN+rVV10": {"anions'_mean_travel_against_the_cations_A": 1.214, "effective_charge_of_an_anion_over_that_travel_e": -3.0, "images": {"charge_switched_uC_per_cm2": [0.0, 6.6, 16.4, 30.7, 52.3, 83.1, 121.4, 159.4, 190.3, 212.0, 226.3, 236.2, 242.9], "energy_meV_per_formula_unit": [0.0, 11.9, 46.8, 100.8, 169.4, 236.8, 267.7, 236.9, 168.5, 98.7, 43.7, 8.4, -3.4], "largest_force_left_eV_per_A": 0.03}}, "top": {"r²SCAN+rVV10": {"a_A": 3.414, "c_A": 4.574, "c_over_a": 1.34, "mean_u": 0.4997, "least_and_most_buckling_of_a_column_A": [0.0, 0.01], "volume_per_cation_site_A3": 23.08, "by_element": {"Ga": {"coordination": 3.9, "bond_A": 1.984, "bader_charge_e": 1.68}, "Sc": {"coordination": 4.6, "bond_A": 2.117, "bader_charge_e": 1.9}, "N": {"coordination": 4.0, "bond_A": 2.014, "bader_charge_e": -1.74}}}, "gap_eV": {"r²SCAN+rVV10": 2.01, "HSE06": 2.79}}}}, "lowest_free_path_found": {"search": "PET-MAD relaxed 10 paths, towards 1 reversed state. The one that was kept, by its r²SCAN+rVV10 top, began as the route by the layered hexagonal structure, taken by single columns. It has 17 high summits in PET-MAD, of which r²SCAN+rVV10 refined 1.", "barrier_meV_per_formula_unit": {"r²SCAN+rVV10": 89.8, "r²SCAN": 84.9, "PBEsol": 84.2, "LDA": 89.7, "HSE06": 82.0}, "r²SCAN+rVV10": {"barrier_eV_per_cell": 4.31, "barrier_over_the_lowest_uniform_one": 0.34, "columns_at_the_top": {"under a fifth of the way": 14, "on their way": 1, "over four fifths of the way": 9}}, "top": {"r²SCAN+rVV10": {"a_A": 3.28, "c_A": 5.258, "c_over_a": 1.603, "mean_u": 0.4775, "least_and_most_buckling_of_a_column_A": [-0.68, 0.68], "volume_per_cation_site_A3": 24.49, "by_element": {"Ga": {"coordination": 3.9, "bond_A": 1.95, "bader_charge_e": 1.65}, "Sc": {"coordination": 4.0, "bond_A": 2.076, "bader_charge_e": 1.9}, "N": {"coordination": 3.9, "bond_A": 1.974, "bader_charge_e": -1.71}}}, "gap_eV": {"r²SCAN+rVV10": 2.52, "HSE06": 3.34}}}, "changes": {"from": "GaN with Sc on 25% of the cation sites, stress-free", "the barrier to uniform reversal by the layered hexagonal structure, in meV per formula unit": {"r²SCAN+rVV10": -0.3, "r²SCAN": -0.2, "PBEsol": 0.3, "LDA": 0.3, "HSE06": -0.4, "methods_agree_on_the_sign": "too close to tell"}, "the barrier on the lowest free path found, in meV per formula unit": {"r²SCAN+rVV10": -5.6, "r²SCAN": -5.8, "PBEsol": -4.5, "LDA": -4.7, "HSE06": -6.1, "methods_agree_on_the_sign": "yes"}, "the polarisation that reverses by the layered hexagonal structure, in μC/cm²": {"r²SCAN+rVV10": 0.1, "r²SCAN": 0.1, "PBEsol": 0.1, "LDA": 0.1, "methods_agree_on_the_sign": "too close to tell"}}, "r²SCAN+rVV10_structure_at_the_top_by_the_layered_hexagonal_structure": {"cell_A": [[10.241, 0.0, 0.0], [0.0, 11.825, 0.0], [0.0, 0.0, 9.148]], "fractional_positions": {"Ga": "0.9975 0.0003 0.9672; 0.1564 0.2519 0.9673; 0.0072 0.1684 0.2236; 0.1658 0.4180 0.2215; 0.0028 0.9967 0.4728; 0.0021 0.1652 0.7172; 0.1653 0.4183 0.7199; 0.9997 0.4985 0.9687; 0.1607 0.7515 0.9671; 0.0070 0.6636 0.2207; 0.1660 0.9178 0.2208; 0.0039 0.5030 0.4727; 0.1664 0.7503 0.4734; 0.0005 0.6665 0.7201; 0.1640 0.9152 0.7190; 0.3255 0.1688 0.2180; 0.4933 0.4173 0.2192; 0.3317 0.9969 0.4727; 0.4955 0.2500 0.4718; 0.3295 0.1671 0.7221; 0.4936 0.4191 0.7229; 0.5015 0.7539 0.9735; 0.3266 0.6678 0.2200; 0.3296 0.5041 0.4729; 0.4963 0.7480 0.4682; 0.3325 0.6707 0.7214; 0.5010 0.9130 0.7216; 0.6728 0.9978 0.9749; 0.8411 0.2470 0.9705; 0.8414 0.4157 0.2218; 0.8384 0.2503 0.4720; 0.8409 0.4172 0.7201; 0.8367 0.7496 0.9735; 0.8383 0.7467 0.4674; 0.6672 0.6689 0.7208; 0.8357 0.9111 0.7191", "Sc": "0.1674 0.2510 0.4736; 0.3255 0.9988 0.9649; 0.4920 0.2506 0.9708; 0.3260 0.5067 0.9688; 0.4946 0.9164 0.2213; 0.6705 0.1729 0.2232; 0.6682 0.9962 0.4740; 0.6702 0.1688 0.7219; 0.6715 0.4982 0.9672; 0.6672 0.6647 0.2212; 0.8448 0.9151 0.2211; 0.6668 0.4944 0.4747", "N": "0.0120 0.0076 0.2207; 0.1664 0.2548 0.2237; 0.9943 0.1592 0.4741; 0.1672 0.4263 0.4733; 0.9986 0.9987 0.7194; 0.1654 0.2513 0.7171; 0.0002 0.1627 0.9667; 0.1567 0.4126 0.9677; 0.0036 0.5009 0.2200; 0.1655 0.7522 0.2249; 0.0016 0.6660 0.4737; 0.1676 0.9160 0.4735; 0.0018 0.5024 0.7212; 0.1652 0.7505 0.7155; 0.0007 0.6638 0.9670; 0.1525 0.9115 0.9665; 0.3232 0.0059 0.2163; 0.4875 0.2534 0.2173; 0.3403 0.1590 0.4738; 0.4863 0.4132 0.4726; 0.3336 0.9981 0.7216; 0.4917 0.2541 0.7248; 0.3152 0.1707 0.9663; 0.4965 0.4209 0.9692; 0.3289 0.5029 0.2192; 0.4887 0.7433 0.2197; 0.3323 0.6672 0.4741; 0.4908 0.9108 0.4692; 0.3302 0.5042 0.7220; 0.5007 0.7487 0.7215; 0.3305 0.6825 0.9668; 0.5092 0.9181 0.9729; 0.6704 0.0002 0.2320; 0.8490 0.2540 0.2218; 0.6666 0.1767 0.4723; 0.8465 0.4135 0.4726; 0.6689 0.9914 0.7155; 0.8444 0.2546 0.7204; 0.6750 0.1630 0.9716; 0.8434 0.4095 0.9692; 0.6677 0.4881 0.2218; 0.8467 0.7417 0.2179; 0.6672 0.6720 0.4689; 0.8446 0.9088 0.4692; 0.6675 0.4994 0.7193; 0.8344 0.7472 0.7228; 0.6679 0.6740 0.9724; 0.8353 0.9156 0.9708"}}, "run_times": ["one route's r²SCAN+rVV10 relaxations and elastic bands in our DFT code, with starts and steps from PET-MAD (96 atoms): 1,879 s on 8 vCPUs (Intel Xeon).", "a search for paths with PET-MAD, and its r²SCAN+rVV10 saddles in our DFT code, 2 runs (96 atoms): 2,095 to 3,589 s each on 16 vCPUs (AMD EPYC).", "r²SCAN+rVV10 single points in our DFT code, with a search for lower electronic states and Bader charges (96 atoms): 890 s on 8 vCPUs (AMD EPYC).", "the phases, bands and saddle relaxed again in r²SCAN, in our DFT code, with steps from PET-MAD (96 atoms): 1,513 s on 8 vCPUs (Intel Xeon).", "r²SCAN single points in our DFT code, with a search for lower electronic states (96 atoms): 362 s on 8 vCPUs (AMD EPYC).", "the phases, bands and saddle relaxed again in PBEsol, in our DFT code, with steps from PET-MAD (96 atoms): 685 s on 8 vCPUs (Intel Xeon).", "PBEsol single points in our DFT code, with a search for lower electronic states (96 atoms): 117 s on 8 vCPUs (AMD EPYC).", "the phases, bands and saddle relaxed again in LDA, in our DFT code, with steps from PET-MAD (96 atoms): 1,351 s on 8 vCPUs (Intel Xeon).", "LDA single points in our DFT code, with a search for lower electronic states (96 atoms): 277 s on 8 vCPUs (Intel Xeon).", "HSE06 single points in our DFT code, with a search for lower electronic states (96 atoms): 2,468 s on 16 vCPUs (AMD EPYC).", "r²SCAN+rVV10 single points in our DFT code, with a search for lower electronic states and Berry phases (96 atoms): 221 s on 16 vCPUs (AMD EPYC).", "r²SCAN single points in our DFT code, with a search for lower electronic states and Berry phases (96 atoms): 583 s on 8 vCPUs (AMD EPYC).", "PBEsol single points in our DFT code, with a search for lower electronic states and Berry phases (96 atoms): 250 s on 8 vCPUs (Intel Xeon).", "LDA single points in our DFT code, with a search for lower electronic states and Berry phases (96 atoms): 228 s on 8 vCPUs (Intel Xeon)."]}